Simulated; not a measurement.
{"formula": "In2AsP", "space_group": "I-42d", "property": "point defect", "of": {"defect": "In vacancy"}, "method": {"name": "HSE06 supercell at one k-point, with the atoms held where r²SCAN+rVV10 left them after a search in PBEsol, and corrected for its size", "program": "VASP 6.6.1, with our DFT code for the band gap and the permittivities, our DFT code for the step to the valence-band top, and pydefect 0.10.1 for the correction", "known_error": "This sort of defect wasn't checked systematically, but donors' levels deeper than 0.1 eV were 0.3 eV from measured ones on average, and anion vacancies' 0.5 eV. Any check of this hybrid's levels against measurement, here or in the notes, used r²SCAN's step from the supercell's highest filled level to the valence-band top. None was repeated with the hybrid's own step, which is used here. That step is calculated in our DFT code, and is taken to be the same in VASP."}, "notes": ["Charges from +1 to −3 were calculated, in a supercell of 48 atoms whose images lie 11.2 Å apart. There, at one mean-value k-point, away from Γ, VASP relaxed 22 defect structures with PBEsol, and then, with r²SCAN+rVV10, the best at each charge that the defect held. A relaxation stops, often at its first step in the second functional, once it is predicted to gain under 4 meV more in the first or 8 meV in the second, and that gain is counted. One that runs out of steps may have up to 50 meV left. The size correction (after Kumagai and Oba) uses a static permittivity of 13.9."], "caution": "Some of these results are doubtful; see the notes after them.", "values": {"host_band_gap_eV": 0.91, "stable_charges": [1, -3], "further_charges_may_be_stable": true, "transition_levels": [{"charges": "+1/-3", "above_valence_band_eV": 0.83, "below_conduction_band_eV": 0.08}]}, "structure": {"cell": {"a": 5.984, "c": 11.958}, "sites": [["In", "8d", 0.2606, 0.25, 0.125], ["As", "4a", 0, 0, 0], ["P", "4b", 0, 0, 0.5]], "relaxed_in": "r²SCAN+rVV10", "starting_structure": "a calculated one from the Alexandria database"}, "ground_state": {"method": "r²SCAN+rVV10", "program": "our DFT code", "energy_above_hull_meV_per_atom": 2, "magnetic_order": "none"}, "notes_on_the_results": {"notes": ["VASP then ran HSE06 on five of the defect's structures and on the perfect cell, with the atoms held. Those are the states that were stable in r²SCAN or might become so, and the hybrid hasn't tested any other charge. The valence-band top is the perfect cell's highest level, moved by HSE06's own step from its k-point to the true top, and the gap of 0.9 eV is HSE06's by our DFT code. The step from the perfect cell's highest filled level to the valence-band top is 0.19 eV, by two HSE06 runs in our DFT code on r²SCAN+rVV10's structures: the perfect supercell at its one k-point, and the crystal's own cell on a k-mesh. Having only one k-point shifts that level, usually downwards through the exact exchange, and counting the step from it cancels that error.", "As the Fermi level rises through the gap, the defect's charge goes from +1 to −3. (+1/−3) lies 0.83 eV above the valence-band top and 0.08 eV below the conduction-band bottom. It takes more than one electron at once (negative U), and there the charge 0 lies 0.08 eV higher by a hydrogen-like estimate, −1 lies 0.27 eV higher and −2 lies 0.02 eV higher.", "At a charge of −3, its 2 nearest P (at first 2.55 Å away) move about 0.25 Å inwards, and its 2 nearest As (at first 2.63 Å away) move about 0.4 Å inwards. At a charge of +1, one P atom nearby moves 2.6 Å, into the empty site, and then has 1 P at 2.26 Å and 2 As at 2.40 Å.", "At a charge of −1 or above, the vacancy's holes can bond the anions around it in many ways. So further starting structures brought those anions together, or moved one towards the empty site. The most promising new structures, if any, were also relaxed in r²SCAN+rVV10, and count where it finds them clearly lower. A still lower one isn't ruled out. That near the conduction-band bottom, and at so high a charge, (+1/−3) may not lie in the gap at all, given the error of the correction for the cell's size.", "At a charge of +1 it has in effect become P on In's site beside a vacancy of P. No barrier to that change was calculated, so a plain vacancy may persist, with other levels. Only the nearest neighbours are listed, so longer bonds may be left out.", "The remaining notes are on the crystal's structure and ground state.", "At its size, the gap in r²SCAN+rVV10 is typically 20 to 40% too narrow, by our tests, and can be under half the real one."]}, "run_times": {"this_property": ["Our DFT code, r²SCAN single point, 2 runs (8 atoms): 8 s (75 k-points) and 11 s (200 k-points) on 4 vCPUs (AMD EPYC).", "Our DFT code, r²SCAN single point with band energies, 3 runs (8 atoms): from 8 s (147 k-points, bands at 3 k-points) to 22 s (147 k-points, bands at 70 k-points) on 4 vCPUs (AMD EPYC), summing to 42 s.", "Our DFT code, HSE06 single point (8 atoms, 75 k-points): 27 s on 16 vCPUs (AMD EPYC).", "Our DFT code, r²SCAN DFPT Γ-point phonons, permittivity and Born charges with their ground state (8 atoms, 200 k-points, further k-points of its own for the field's response): 44 s on 16 vCPUs (AMD EPYC).", "pydefect, finite-size charge corrections, 29 runs: 2 to 3 s each on 4 vCPUs, summing to 64 s.", "Our DFT code, HSE06 single point of the perfect supercell for the step to the valence-band top (48 atoms, 1 k-point): 12 s on 16 vCPUs (Intel Xeon).", "Our DFT code, HSE06 single point with band edges for the step to the valence-band top (8 atoms, 125 k-points): 11 s on 16 vCPUs (Intel Xeon).", "Its runs, timed or not, include those on the perfect crystal, and the semilocal search for the defect's structures."]}}